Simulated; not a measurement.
{"formula": "NaIn3Cl4", "space_group": "Pmn2_1", "property": "Bader charges", "method": {"name": "r²SCAN+rVV10, with Bader's analysis of the density", "program": "our DFT code", "known_error": "In our tests on over 100 crystals, our DFT code's and VASP's mean charges of an element differed by 0.01 e in the median, and by about 0.3 e at most, in perchlorates, where our DFT code's match a calculation with all the electrons."}, "notes": ["A Bader charge is not an oxidation state: in a salt it's usually smaller, and in an alloy it also counts how the atoms share the space.", "Our own script averages the atoms' charges, and gives any maximum of the density on a bond between two like atoms of a non-metal or metalloid to those atoms.", "The remaining notes are on the crystal's structure and ground state.", "The gap of a halide in r²SCAN+rVV10 is typically 25 to 35% too narrow, by our tests."], "caution": "The crystal's structure or ground state is in some doubt; see the notes after the results.", "structure": {"cell": {"a": 8.767, "b": 8.903, "c": 6.257}, "sites": [["Na", "2a", 0, 0.2244, 0], ["In", "2a", 0, 0.8788, 0.6114], ["In", "4b", 0.19, 0.6726, 1.0129], ["Cl", "2a", 0, 0.2687, 0.5509], ["Cl", "2a", 0, 0.9589, 0.197], ["Cl", "4b", 0.2206, 0.6505, 0.4729]], "relaxed_in": "r²SCAN+rVV10", "starting_structure": "a calculated one from the Alexandria database"}, "values": {"mean_charges_e": {"Na": 0.89, "In": 0.73, "Cl": -0.77}, "mean_basin_volumes_Å3": {"Na": 10.5, "In": 31.1, "Cl": 34.5}}, "ground_state": {"method": "r²SCAN+rVV10", "program": "our DFT code", "energy_above_hull_meV_per_atom": 107, "magnetic_order": "none"}, "notes_on_the_results": {"notes": ["The remaining notes are on the crystal's structure and ground state.", "The crystal's relaxation moved far from the starting structure."]}, "run_times": {"this_property": ["Our DFT code, r²SCAN+rVV10 single point with Bader charges (16 atoms, 72 k-points): 54 s on 4 vCPUs (Intel Xeon)."]}}